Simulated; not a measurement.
{"fragment": "AlCl3", "formula": "AlCl3", "covered_by": "Cl*, 12 in the cell, or 8.2 a nm²", "face": "θ-CuAl₂(001)", "about": "Part of a network of reactions for the thermal atomic layer deposition of CuAl2 on itself. The slab was cut from the crystal at rev-vdW-DF2's lattice (a = 6.044, c = 4.870 Å), and is 7.1 Å thick, with its lowest 55% of atoms held and Al outermost. In rev-vdW-DF2 it had the lowest surface energy of 29 endings of 9 low-index faces that aren't polar, each in its smallest cell, at chemical potentials midway between those of the film's equilibria with its two neighbouring solids. In rev-vdW-DF2's tests of this slab with Cl, CO and an adatom, a finer k-mesh than the energies' moved an energy of adsorption by up to 0.07 eV (5.8%), a wider cell (where the site was the same) by 0.02 eV (1.8%), and more held layers by 0.10 eV (8.0%), where the percentages are of those energies' mean size. The film is taken to be this form of the crystal, though it may grow in another, or be amorphous.", "method": "Plane-wave PAW DFT in our DFT code. rev-vdW-DF2 made the structures and vibrations, from starts that learned potentials proposed, and r²SCAN+rVV10, optB88-vdW and RPBE are single points on those structures. optB88-vdW is close kin to rev-vdW-DF2, so their agreement shows little. RPBE has no dispersion, so it binds large fragments too weakly, to the slab and to each other. A star marks what is adsorbed. Energies are electronic, with no zero-point energy unless they say so. PET-MAD ran with D3 dispersion. The slab is Al64Cu24, with its lowest 48 atoms held, in a cell of 1.46 nm² by 27.5 Å, with a dipole correction. Its k-mesh is 3×3 for structures and 3×3 for energies, which are extrapolated from a Gaussian smearing of 0.2 eV. Each energy had a search for lower electronic states. rev-vdW-DF2's also tested for a magnet, and the other methods have spin only where it found one. In a bond or a structure the slab's atoms are marked (s) and the layer's (l), and z is from the slab's highest atom under the layer alone. Atoms count as bonded within 1.22 times the sum of their covalent radii plus 0.1 Å, and hollows of different stacking aren't told apart. Wavenumbers are with the slab held still, so by the reduced mass the stretch of a bond to one of its atoms is too low, by up to about half where that atom is much the lighter. The layer is held still too, so the stretch of a heavy atom's bond to one of its light atoms can be several times too low. The layer's copies are spectators, and whatever the equation names is added to them. Every structure has that same count, which stay whole on the slab but are arranged anew, and its energy is taken against the layer alone, as its own search arranged it, which needn't be the lowest way. What is added can squeeze the spectators into the rest of a small cell, which can cost more than on a wide face at this coverage. Only a metal atom that is added, bare or in a complex, may bond to spectators, and not if one of its ligands is their like. Any other bond to one counts as another species, and so as another step. Whether such a layer would form, or last at a process's temperature, isn't tested here.", "the_layer_alone_in_rev-vdW-DF2": {"copies_by_their_bonds": {"Cl to 2 Al": 8, "Cl to 1 Al": 4}, "it_rebuilds_the_face": "It moves atoms of the slab by up to about 0.8 Å."}, "known_errors": ["Against 9 binding energies of H, O and small molecules on Ru, Rh and Ir, derived from measurements, the mean absolute error was 0.33 eV (29% of the mean size) in rev-vdW-DF2, 0.49 (43%) in r²SCAN+rVV10, 0.33 (29%) in optB88-vdW and 0.29 (25%) in RPBE. In rev-vdW-DF2, all of them were too strong. RPBE's error is mostly that of NH₃ and two alkanes, which it binds too weakly or not at all. In rev-vdW-DF2, 7 differences between them of over 0.2 eV (0.61 on average) were 25% off, and 100% had the right sign. So rev-vdW-DF2 missed our pass mark (0.2 eV and 25%, with differences under 50% off and 85% right in sign). Trends between faces are barely tested. No measured case had a halogen, a precursor or a large ligand, or was on Mo or a compound.", "In all 26 whole reactions that were checked against tabulated enthalpies (of metal halides, carbonyls and RuO₄), all four methods put the way from the gaseous precursor to the film too far uphill, by a mean 1.6 to 1.9 eV a molecule (47% to 57% of the mean size). Their spread doesn't show this error, and how it's shared among the steps is unknown.", "That check is of clean faces. Among spectators only two values were checked, water's binding among O on Ru and CO's barrier to burning among O on Rh (with 0.44 of a layer, against the measured 0.5), and the mean absolute error was 0.18 eV (20% of the mean size) in rev-vdW-DF2, 0.33 (37%) in r²SCAN+rVV10, 0.18 (21%) in optB88-vdW and 0.27 (30%) in RPBE. These are too few for a pass.", "A lower arrangement may exist. A fragment that is no step's reactant has seldom had such a start.", "Of 161 random states and tops on covered faces, a search twice as long from another seed found one lower by over 0.1 eV for 29 (18%), by 1.12 eV at most, and only a higher one for 25. It found one for 1 of the 2 that had none.", "In 14 random cases with no spin in the narrower cells, VASP's r²SCAN+rVV10 gave the saddles' heights over their two ends within 0.008 eV of this program's on average (1.0% of their mean size), and 0.04 eV at worst."], "search": "The learned potential PET-MAD relaxed 112 starts, and then 64 changes to the lowest. The starts brought the free molecule down onto the layer or into a hole in it, or took its poses from the clean face, so a lower form may lie behind a barrier. Some were set aside, as it bonded to a spectator (77 starts); a spectator rose out of contact with the slab (2 starts); one of the slab's atoms left its site (1 start). Another learned potential relaxed the lowest again. DFT relaxed 6 of the proposed structures.", "reaction": "AlCl3(g) → AlCl3*", "its_energy_eV": {"covered": {"rev-vdW-DF2": -0.47, "r²SCAN+rVV10": -0.42, "optB88-vdW": -0.52, "RPBE": 1.31, "range": "1.83 eV, 269% of their mean size (0.10 eV without RPBE)", "signs": "differ, but only by RPBE's"}, "clean": {"rev-vdW-DF2": -1.83, "r²SCAN+rVV10": -1.8, "optB88-vdW": -1.92, "RPBE": -1.13}}, "rise_from_the_clean_face_eV": {"rev-vdW-DF2": 1.36, "r²SCAN+rVV10": 1.38, "optB88-vdW": 1.41, "RPBE": 2.44, "range": "1.08 eV, 66% of their mean size (0.05 eV without RPBE)", "signs": "agree"}, "in_rev-vdW-DF2": {"bonded": "Al to 1 Al; Cl to 1 Al (×2)", "bonded_on_the_clean_face": "Al to 1 Al; Cl to 1 Al (×2)", "bonds_to_the_slab_Å": {"Al1–Al(s)": [2.59], "Cl2–Al(s)": [2.4], "Cl4–Al(s)": [2.4]}, "own_bonds_Å": {"Al1–Cl2": 2.29, "Al1–Cl3": 2.11, "Al1–Cl4": 2.29}, "bader_charge_e": -1.05, "bader_charges_e": {"Al1": 1.41, "Cl2": -0.84, "Cl3": -0.79, "Cl4": -0.84}, "work_function_eV": {"the_layer_alone": 5.41, "with_it": 5.44}, "to_the_nearest_spectators_Å": ["Cl2–Cl(l) 3.26", "Cl2–Cl(l) 3.26", "Cl4–Cl(l) 3.29"], "structure_Å": "Al1 0.00 0.00 2.09; Cl2 0.22 2.27 2.04; Cl3 0.69 -0.64 3.98; Cl4 -2.27 -0.26 2.07; Al(s) 0.74 -0.69 -0.30; Al(s) -0.23 2.09 -0.31; Al(s) -2.16 0.17 -0.29; Cl(l) 2.28 4.64 1.16; Cl(l) -2.96 2.93 1.92; Cl(l) -1.85 -3.45 1.37"}, "doubts": ["Some of these results are doubtful; see the notes after them."], "notes_on_the_results": {"doubts": ["AlCl3*, with the layer, moves an atom of the slab by about 0.77 Å, so it doesn't simply lie on the face as that was cut.", "In rev-vdW-DF2 2 of 6 starts of AlCl3* didn't stay as they were. The lowest of those bonded to a spectator, or changed or pushed off one, 0.29 eV below the given state, which may be short-lived."]}, "run_times": ["a search for a fragment's layers with the learned potential PET-MAD (108 atoms): 1,717 s on 16 vCPUs (AMD EPYC).", "anneals by molecular dynamics, and relaxations with a learned potential, and not DFT (100 atoms): 121 s on one shared H100.", "relaxations with a learned potential, and not DFT, 2 runs (100 to 104 atoms): 1 to 2 s each on one shared H100.", "rev-vdW-DF2 relaxation of a slab in our DFT code, 11 runs (100 to 104 atoms): 133 to 335 s each on 16 vCPUs (AMD EPYC, Intel Xeon).", "rev-vdW-DF2 single point on a slab in our DFT code, with a search for lower electronic states, 4 runs (100 to 104 atoms): 59 to 283 s each on 16 vCPUs (AMD EPYC, Intel Xeon).", "a search for a fragment's poses with the learned potential PET-MAD (92 atoms): 775 s on 16 vCPUs (AMD EPYC).", "a search for a fragment's poses among spectators with the learned potential PET-MAD (104 atoms): 968 s on 16 vCPUs (Intel Xeon).", "r²SCAN+rVV10 single point on a slab in our DFT code, with a search for lower electronic states, 2 runs (100 to 104 atoms): 161 to 178 s each on 16 vCPUs (AMD EPYC).", "optB88-vdW single point on a slab in our DFT code, with a search for lower electronic states, 2 runs (100 to 104 atoms): 51 to 186 s each on 16 vCPUs (AMD EPYC, Intel Xeon).", "RPBE single point on a slab in our DFT code, with a search for lower electronic states, 2 runs (100 to 104 atoms): 47 to 91 s each on 16 vCPUs (AMD EPYC, Intel Xeon).", "rev-vdW-DF2 force constants of an adsorbate by finite differences in our DFT code (104 atoms): 1,372 s on 16 vCPUs (Intel Xeon)."]}